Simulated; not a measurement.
{"material": "LaAl₀.₅Sc₀.₅O₃/SrTiO₃ on LaAl₀.₅Sc₀.₅O₃(001)", "family": "junctions of perovskite oxides", "design": {"substrate": "LaAl0.5Sc0.5O3", "face": "001", "first": "LaAl0.5Sc0.5O3", "second": "SrTiO3"}, "junction": "LaAl₀.₅Sc₀.₅O₃/SrTiO₃ on LaAl₀.₅Sc₀.₅O₃(001)", "structure": "perovskite", "substrate": "LaAl₀.₅Sc₀.₅O₃", "face": "(001)", "method": {"program": "dft", "version": "0.2.0 for most permittivities and relaxations of superlattices", "settings": "PAW at 520 eV. Each layer is relaxed in r²SCAN as a strained bulk crystal. Its band edges are those of a dielectric-dependent hybrid, which is PBE0 with its share of exact exchange set once to the inverse of the layer's electronic permittivity in r²SCAN. r²SCAN adds the shifts from a finer k-mesh and from spin–orbit coupling. The potentials at the atoms of an r²SCAN superlattice line up the two layers, whose middles are held while the interfaces relax, and the barriers are the mean of its two interfaces'."}, "check_against_measurements": {"summary": "The barrier for holes was compared with five measured junctions (Schafranek et al., 2011; Treske et al., 2015; Baniecki et al., 2017; Kim et al., 2019; Hoffmann et al., 2026), which are too few for a verdict. Two of the five are photoemission values that their authors think 0.3 and 0.4 eV too small, and two more junctions were left out since laboratories disagree. Its mean error was 0.58 eV in a value, more than the measured values' mean size of 0.34 eV, and 0.43 eV in a change between two junctions, which beats predicting no change (0.73 eV) only through one of the five. Two barriers calculated as 1.1 eV were measured as 0.16 and 0.30 eV, and one calculated as −0.54 eV as 0.15 eV. HSE06, which hadn't been chosen beforehand, did better on the same five, with 0.37 eV in a value and 0.16 eV in a change. The barrier for electrons did worse than predicting no change, with a mean error of 1.2 eV on six junctions, whose values were derived from valence offsets and gaps, or from tunnelling fits that their authors call underestimates (Kim et al., 2017 and 2019; Cho et al., 2021). Alloys and the gaps are unchecked.", "properties": {"barrier for holes": {"bar": "missed, with too few cases, an error in a change of 0.43 eV, against a bar of 0.35 and 0.73 for predicting no change, and an error in a value of 0.58 eV, against a bar of 0.17", "least_change_taken_as_resolved": "0.75 eV"}}, "failed": {"barrier for electrons": "an error in a change of 0.83 eV, against a bar of 0.13 and 0.27 for predicting no change"}}, "warnings": "An alloy is one small ordered cell, the interfaces are undoped, and the atoms don't vibrate. Whether a layer could be grown, or would relax its strain, separate or take another structure, is untested. Each bulk layer keeps a centre of inversion, so a ferroelectric is calculated unpolarised. The superlattice's free planes can polarise. In five junctions with a titanate, barring their moves in the plane changed the r²SCAN line-up by up to 0.05 eV. Relaxed in the DFT code's r²SCAN, eleven alloys' lattice constants lay from 0.1% below to 0.8% above the interpolated ones, so an alloy's strains can be out by that much. Two B cations in equal amounts are in rock-salt order, whose gap may be far from a random alloy's. The layers share an AO plane at one interface and a BO₂ plane at the other, and the barriers are the mean of the two. Those planes leave no charge even where the cations' valences differ, so any electron gas is left out.", "definitions": "The barrier for electrons is the second layer's conduction edge less the first's, and that for holes is the first's valence edge less the second's. Of the four methods, the last is the result, and the only one that the check against measurements speaks of. The substrate only sets the lattice in the plane. Strain is positive under tension, against a lattice that in an alloy is interpolated linearly between calculated ones.", "barriers_from_the_first_layer_into_the_second_eV": {"r²SCAN": {"electrons": -2.465, "holes": -0.076}, "HSE06": {"electrons": -2.423, "holes": -0.121}, "dielectric-dependent hybrid": {"electrons": -2.585, "holes": -0.361}, "that hybrid with spin–orbit coupling": {"electrons": -2.599, "holes": -0.36}}, "calculated_alignment": "straddling (type I)", "layers": [{"material": "LaAl₀.₅Sc₀.₅O₃", "is_an_ordered_model_of_an_alloy": true, "strains_along_the_cell_vectors_in_the_plane_percent": [0.0, 0.0], "principal_strains_in_the_plane_percent": [0.0, 0.0], "strain_along_the_growth_percent": 0.07, "mean_bonds_A": {"Al–O": 1.919, "Sc–O": 2.08}, "mean_B_O_B_angles_degrees": {"in the plane": 158.4, "across the plane": 156.2}, "electronic_permittivity_r2scan": 4.55, "share_of_exact_exchange": 0.22, "orbitals_of_the_edges_r2scan": {"valence": {"O 2p": 0.953, "La 5p": 0.021, "La 5d": 0.021}, "conduction": {"O 2p": 0.031, "Sc 3d": 0.364, "La 5d": 0.08, "La 4f": 0.521}}, "gap_eV": {"r²SCAN": 4.839, "HSE06": 5.918, "dielectric-dependent hybrid": 6.395, "that hybrid with spin–orbit coupling": 6.399}, "structure_before_relaxing_A": {"symbols": ["O", "O", "O", "O", "O", "O", "O", "O", "O", "O", "O", "O", "Al", "Sc", "Sc", "Al", "La", "La", "La", "La"], "cell": [[5.548, 0.0, 0.0], [0.0, 5.548, 0.0], [0.0, 0.0, 7.846]], "positions": [[1.2483, 1.5257, -0.196151], [4.0223, 1.2483, 0.196151], [1.5257, 4.2997, -0.196151], [4.2997, 4.0223, 0.196151], [0.277398, 0.0, 1.9615], [2.496602, 2.774, 1.9615], [1.2483, 1.5257, 4.119151], [4.0223, 1.2483, 3.726849], [1.5257, 4.2997, 4.119151], [4.2997, 4.0223, 3.726849], [-0.277398, 0.0, 5.8845], [3.051398, 2.774, 5.8845], [0.0, 0.0, 0.0], [2.774, 2.774, 0.0], [0.0, 0.0, 3.923], [2.774, 2.774, 3.923], [2.774, 0.0, 1.9615], [0.0, 2.774, 1.9615], [2.774, 0.0, 5.8845], [0.0, 2.774, 5.8845]]}, "structure_after_relaxing_A": {"symbols": ["O", "O", "O", "O", "O", "O", "O", "O", "O", "O", "O", "O", "Al", "Sc", "Sc", "Al", "La", "La", "La", "La"], "cell": [[5.548, 0.0, 0.0], [0.0, 5.548, 0.0], [0.038639, 0.0, 7.851215]], "positions": [[1.213009, 1.486229, 7.542552], [4.079433, 1.183917, 0.306341], [1.507206, 4.364083, 7.544874], [4.373629, 4.061771, 0.308663], [0.416712, 0.065029, 1.880535], [2.376608, 2.839029, 2.045072], [1.324752, 1.590083, 4.231948], [3.96769, 1.287771, 3.616944], [1.618948, 4.260229, 4.234271], [4.261886, 3.957917, 3.619267], [5.169927, -0.065029, 5.97068], [3.210031, 2.708971, 5.806143], [0.0, -0.0, 0.0], [2.774, 2.774, -0.0], [0.019319, -0.0, 3.925608], [2.793319, 2.774, 3.925608], [2.818776, -0.12662, 1.969348], [-0.025457, 2.64738, 1.95626], [2.767863, 0.12662, 5.881867], [0.064095, 2.90062, 5.894955]]}}, {"material": "SrTiO₃", "is_an_ordered_model_of_an_alloy": false, "strains_along_the_cell_vectors_in_the_plane_percent": [0.43, 0.43], "principal_strains_in_the_plane_percent": [0.43, 0.43], "strain_along_the_growth_percent": -0.34, "mean_bonds_A": {"Ti–O": 1.959}, "mean_B_O_B_angles_degrees": {"in the plane": 174.6, "across the plane": 172.4}, "electronic_permittivity_r2scan": 5.65, "share_of_exact_exchange": 0.177, "orbitals_of_the_edges_r2scan": {"valence": {"O 2p": 0.995, "Ti 3d": 0.005}, "conduction": {"O 2p": 0.006, "Ti 3d": 0.994}}, "gap_eV": {"r²SCAN": 2.298, "HSE06": 3.374, "dielectric-dependent hybrid": 3.449, "that hybrid with spin–orbit coupling": 3.439}, "structure_before_relaxing_A": {"symbols": ["O", "O", "O", "O", "O", "O", "O", "O", "O", "O", "O", "O", "Ti", "Ti", "Ti", "Ti", "Sr", "Sr", "Sr", "Sr"], "cell": [[5.548, 0.0, 0.0], [0.0, 5.548, 0.0], [0.0, 0.0, 7.791706]], "positions": [[1.2483, 1.5257, -0.194796], [4.0223, 1.2483, 0.194796], [1.5257, 4.2997, -0.194796], [4.2997, 4.0223, 0.194796], [0.277396, 0.0, 1.947927], [2.496604, 2.774, 1.947927], [1.2483, 1.5257, 4.090649], [4.0223, 1.2483, 3.701058], [1.5257, 4.2997, 4.090649], [4.2997, 4.0223, 3.701058], [-0.277396, 0.0, 5.84378], [3.051396, 2.774, 5.84378], [0.0, 0.0, 0.0], [2.774, 2.774, 0.0], [0.0, 0.0, 3.895853], [2.774, 2.774, 3.895853], [2.774, 0.0, 1.947927], [0.0, 2.774, 1.947927], [2.774, 0.0, 5.84378], [0.0, 2.774, 5.84378]]}, "structure_after_relaxing_A": {"symbols": ["O", "O", "O", "O", "O", "O", "O", "O", "O", "O", "O", "O", "Ti", "Ti", "Ti", "Ti", "Sr", "Sr", "Sr", "Sr"], "cell": [[5.548, 0.0, 0.0], [0.0, 5.548, 0.0], [0.0, 0.0, 7.78561]], "positions": [[1.385922, 1.388091, 7.693706], [4.159922, 1.385909, 0.091904], [1.388078, 4.162091, 7.693706], [4.162078, 4.159909, 0.091904], [0.130093, 0.000136, 1.946403], [2.643907, 2.774136, 1.946403], [1.385922, 1.388091, 3.984709], [4.159922, 1.385909, 3.800901], [1.388078, 4.162091, 3.984709], [4.162078, 4.159909, 3.800901], [5.417907, -0.000136, 5.839208], [2.904093, 2.773864, 5.839208], [0.0, 0.0, 0.0], [2.774, 2.774, 0.0], [-0.0, 0.0, 3.892805], [2.774, 2.774, 3.892805], [2.775155, -0.000369, 1.946403], [-0.001155, 2.773631, 1.946403], [2.772845, 0.000369, 5.839208], [0.001155, 2.774369, 5.839208]]}}], "superlattice": {"thicknesses_A": {"LaAl₀.₅Sc₀.₅O₃": 21.6, "SrTiO₃": 25.3}, "atoms_held": [1, 3, 6, 8, 11, 14, 17, 20, 23, 26, 29, 31, 34, 36, 39, 42, 45, 48, 51, 53, 56, 59, 63, 66, 70, 73, 76, 79, 82, 85, 89, 92, 95, 98, 102, 105, 108, 111, 115, 118], "structure_before_relaxing_A": {"symbols": ["O", "O", "O", "O", "O", "O", "O", "O", "O", "O", "O", "O", "O", "O", "O", "O", "O", "O", "O", "O", "O", "O", "O", "O", "O", "O", "O", "O", "O", "O", "O", "O", "O", "Al", "Al", "Al", "Sc", "Sc", "Sc", "Sc", "Sc", "Al", "Al", "Al", "La", "La", "La", "La", "La", "La", "La", "La", "La", "La", "La", "O", "O", "O", "O", "O", "O", "O", "O", "O", "O", "O", "O", "O", "O", "O", "O", "O", "O", "O", "O", "O", "O", "O", "O", "O", "O", "O", "O", "O", "O", "O", "O", "O", "O", "O", "O", "O", "O", "O", "Ti", "Ti", "Ti", "Ti", "Ti", "Ti", "Ti", "Ti", "Ti", "Ti", "Ti", "Ti", "Ti", "Sr", "Sr", "Sr", "Sr", "Sr", "Sr", "Sr", "Sr", "Sr", "Sr", "Sr", "Sr", "Sr"], "cell": [[5.548, 0.0, 0.0], [0.0, 5.548, 0.0], [0.106257, 0.0, 46.894074]], "positions": [[1.280628, 1.486229, 46.585411], [1.213009, 1.486229, 7.542552], [1.251648, 1.486229, 15.393767], [4.118072, 1.183917, 8.157556], [4.156711, 1.183917, 16.008771], [1.574824, 4.364083, 46.587733], [1.507206, 4.364083, 7.544874], [1.545845, 4.364083, 15.396089], [4.412268, 4.061771, 8.159878], [4.450907, 4.061771, 16.011093], [0.416712, 0.065029, 1.880535], [0.455351, 0.065029, 9.73175], [0.49399, 0.065029, 17.582965], [2.376608, 2.839029, 2.045072], [2.415247, 2.839029, 9.896287], [2.453886, 2.839029, 17.747502], [1.324752, 1.590083, 4.231948], [1.363391, 1.590083, 12.083163], [1.40203, 1.590083, 19.934378], [3.96769, 1.287771, 3.616944], [4.006329, 1.287771, 11.468159], [4.044968, 1.287771, 19.319374], [1.618948, 4.260229, 4.234271], [1.657587, 4.260229, 12.085486], [1.696226, 4.260229, 19.936701], [4.261886, 3.957917, 3.619267], [4.300525, 3.957917, 11.470482], [4.339164, 3.957917, 19.321697], [5.169927, 5.482971, 5.97068], [5.208566, 5.482971, 13.821895], [3.210031, 2.708971, 5.806143], [3.24867, 2.708971, 13.657358], [3.287309, 2.708971, 21.508573], [0.0, 0.0, -0.0], [0.038639, 0.0, 7.851215], [0.077278, 0.0, 15.70243], [2.812639, 2.774, 7.851215], [2.851278, 2.774, 15.70243], [0.019319, 0.0, 3.925608], [0.057958, 0.0, 11.776823], [0.096597, 0.0, 19.628038], [2.793319, 2.774, 3.925608], [2.831958, 2.774, 11.776823], [2.870597, 2.774, 19.628038], [2.818776, 5.42138, 1.969348], [2.857415, 5.42138, 9.820563], [2.896054, 5.42138, 17.671778], [5.522543, 2.64738, 1.95626], [5.561182, 2.64738, 9.807475], [0.051821, 2.64738, 17.65869], [2.767863, 0.12662, 5.881867], [2.806502, 0.12662, 13.733082], [0.064095, 2.90062, 5.894955], [0.102734, 2.90062, 13.74617], [0.141373, 2.90062, 21.597385], [1.492179, 1.388091, 23.44534], [1.492179, 1.388091, 31.23095], [1.492179, 1.388091, 39.01656], [4.266179, 1.385909, 23.629148], [4.266179, 1.385909, 31.414758], [4.266179, 1.385909, 39.200368], [4.159922, 1.385909, 0.091904], [1.494335, 4.162091, 23.44534], [1.494335, 4.162091, 31.23095], [1.494335, 4.162091, 39.01656], [4.268335, 4.159909, 23.629148], [4.268335, 4.159909, 31.414758], [4.268335, 4.159909, 39.200368], [4.162078, 4.159909, 0.091904], [0.23635, 0.000136, 25.483647], [0.23635, 0.000136, 33.269257], [0.23635, 0.000136, 41.054867], [2.750164, 2.774136, 25.483647], [2.750164, 2.774136, 33.269257], [2.750164, 2.774136, 41.054867], [1.492179, 1.388091, 27.521953], [1.492179, 1.388091, 35.307563], [1.492179, 1.388091, 43.093173], [4.266179, 1.385909, 27.338145], [4.266179, 1.385909, 35.123755], [4.266179, 1.385909, 42.909365], [1.494335, 4.162091, 27.521953], [1.494335, 4.162091, 35.307563], [1.494335, 4.162091, 43.093173], [4.268335, 4.159909, 27.338145], [4.268335, 4.159909, 35.123755], [4.268335, 4.159909, 42.909365], [5.524164, 5.547864, 21.590842], [5.524164, 5.547864, 29.376452], [5.524164, 5.547864, 37.162062], [5.524164, 5.547864, 44.947672], [3.01035, 2.773864, 29.376452], [3.01035, 2.773864, 37.162062], [3.01035, 2.773864, 44.947672], [0.106257, 0.0, 23.537244], [0.106257, 0.0, 31.322854], [0.106257, 0.0, 39.108464], [2.880257, 2.774, 23.537244], [2.880257, 2.774, 31.322854], [2.880257, 2.774, 39.108464], [2.774, 2.774, -0.0], [0.106257, 0.0, 27.430049], [0.106257, 0.0, 35.215659], [0.106257, 0.0, 43.001269], [2.880257, 2.774, 27.430049], [2.880257, 2.774, 35.215659], [2.880257, 2.774, 43.001269], [2.881412, 5.547631, 25.483647], [2.881412, 5.547631, 33.269257], [2.881412, 5.547631, 41.054867], [0.105102, 2.773631, 25.483647], [0.105102, 2.773631, 33.269257], [0.105102, 2.773631, 41.054867], [2.879102, 0.000369, 21.590842], [2.879102, 0.000369, 29.376452], [2.879102, 0.000369, 37.162062], [2.879102, 0.000369, 44.947672], [0.107412, 2.774369, 29.376452], [0.107412, 2.774369, 37.162062], [0.107412, 2.774369, 44.947672]]}, "structure_after_relaxing_A": {"symbols": ["O", "O", "O", "O", "O", "O", "O", "O", "O", "O", "O", "O", "O", "O", "O", "O", "O", "O", "O", "O", "O", "O", "O", "O", "O", "O", "O", "O", "O", "O", "O", "O", "O", "Al", "Al", "Al", "Sc", "Sc", "Sc", "Sc", "Sc", "Al", "Al", "Al", "La", "La", "La", "La", "La", "La", "La", "La", "La", "La", "La", "O", "O", "O", "O", "O", "O", "O", "O", "O", "O", "O", "O", "O", "O", "O", "O", "O", "O", "O", "O", "O", "O", "O", "O", "O", "O", "O", "O", "O", "O", "O", "O", "O", "O", "O", "O", "O", "O", "O", "Ti", "Ti", "Ti", "Ti", "Ti", "Ti", "Ti", "Ti", "Ti", "Ti", "Ti", "Ti", "Ti", "Sr", "Sr", "Sr", "Sr", "Sr", "Sr", "Sr", "Sr", "Sr", "Sr", "Sr", "Sr", "Sr"], "cell": [[5.548, 0.0, 0.0], [0.0, 5.548, 0.0], [0.106257, 0.0, 46.894074]], "positions": [[1.524805, 1.340908, 46.785607], [1.213009, 1.486229, 7.542552], [1.240466, 1.49701, 15.39039], [4.118072, 1.183917, 8.157556], [4.143649, 1.174998, 16.007184], [1.475668, 4.125943, 46.782732], [1.507206, 4.364083, 7.544874], [1.551177, 4.374691, 15.402553], [4.412268, 4.061771, 8.159878], [4.455176, 4.059642, 16.015962], [0.320791, 0.011405, 1.865146], [0.455351, 0.065029, 9.73175], [0.48067, 0.076144, 17.576503], [2.466773, 2.808169, 1.977706], [2.415247, 2.839029, 9.896287], [2.470209, 2.818659, 17.735362], [1.28485, 1.638763, 4.163071], [1.363391, 1.590083, 12.083163], [1.371587, 1.603537, 19.904769], [3.919256, 1.248453, 3.622413], [4.006329, 1.287771, 11.468159], [4.049752, 1.316549, 19.364517], [1.660374, 4.297898, 4.15853], [1.657587, 4.260229, 12.085486], [1.634372, 4.20925, 19.868559], [4.305324, 3.913338, 3.622427], [4.300525, 3.957917, 11.470482], [4.313323, 3.960175, 19.368383], [5.179304, 5.480219, 5.957517], [5.208566, 5.482971, 13.821895], [3.191018, 2.707772, 5.792821], [3.24867, 2.708971, 13.657358], [3.196149, 2.757876, 21.591625], [0.021178, -0.029227, -4e-06], [0.038639, 0.0, 7.851215], [0.072733, 0.004695, 15.69988], [2.812639, 2.774, 7.851215], [2.852484, 2.77537, 15.702546], [0.001796, 0.012819, 3.901483], [0.057958, 0.0, 11.776823], [0.105573, -0.001317, 19.605564], [2.808612, 2.778329, 3.90298], [2.831958, 2.774, 11.776823], [2.837917, 2.771216, 19.618196], [2.787046, 5.47175, 1.907385], [2.857415, 5.42138, 9.820563], [2.894263, 5.430832, 17.688298], [5.535028, 2.720197, 1.901974], [5.561182, 2.64738, 9.807475], [0.055873, 2.659491, 17.671108], [2.764428, 0.134013, 5.863122], [2.806502, 0.12662, 13.733082], [0.062871, 2.911119, 5.878959], [0.102734, 2.90062, 13.74617], [0.131884, 2.890552, 21.531754], [1.399983, 1.4549, 23.3254], [1.492179, 1.388091, 31.23095], [1.487738, 1.392251, 39.025273], [4.206581, 1.317858, 23.701604], [4.266179, 1.385909, 31.414758], [4.255797, 1.374027, 39.21802], [4.196956, 1.370578, 0.242734], [1.534294, 4.178573, 23.347987], [1.494335, 4.162091, 31.23095], [1.504631, 4.161232, 39.025665], [4.323522, 4.072266, 23.720432], [4.268335, 4.159909, 31.414758], [4.27465, 4.14301, 39.217703], [4.177354, 4.165777, 0.244482], [0.308494, 0.000613, 25.483578], [0.23635, 0.000136, 33.269257], [0.250506, -0.003493, 41.076016], [2.684225, 2.759953, 25.480639], [2.750164, 2.774136, 33.269257], [2.739748, 2.769947, 41.083448], [1.512086, 1.372276, 27.551746], [1.492179, 1.388091, 35.307563], [1.509731, 1.38055, 43.149895], [4.286216, 1.404449, 27.314256], [4.266179, 1.385909, 35.123755], [4.277472, 1.393217, 42.92463], [1.479206, 4.148251, 27.545196], [1.494335, 4.162091, 35.307563], [1.490238, 4.149183, 43.150672], [4.255191, 4.181414, 27.308348], [4.268335, 4.159909, 35.123755], [4.264823, 4.167874, 42.926273], [5.36657, 5.463453, 21.665063], [5.51012, 5.547427, 29.374735], [5.524164, 5.547864, 37.162062], [5.482521, 5.539768, 45.008799], [3.026394, 2.777681, 29.374627], [3.01035, 2.773864, 37.162062], [3.07928, 2.767371, 44.989713], [0.083306, 0.082121, 23.541524], [0.106257, 0.0, 31.322854], [0.110911, -0.00203, 39.14565], [2.911308, 2.849252, 23.500676], [2.880257, 2.774, 31.322854], [2.881354, 2.771804, 39.106744], [2.727115, 2.740997, -0.01166], [0.110135, -0.009379, 27.434113], [0.106257, 0.0, 35.215659], [0.092507, -0.043531, 43.09286], [2.871666, 2.762496, 27.417758], [2.880257, 2.774, 35.215659], [2.877874, 2.730053, 43.005056], [2.884153, 5.55548, 25.513739], [2.881412, 5.547631, 33.269257], [2.881842, 5.531891, 41.074618], [0.110717, 2.78643, 25.511999], [0.105102, 2.773631, 33.269257], [0.104337, 2.759012, 41.074242], [2.848424, 0.099461, 21.547364], [2.880479, -0.0078, 29.384759], [2.879102, 0.000369, 37.162062], [2.878541, -0.035336, 44.966058], [0.104904, 2.76731, 29.383827], [0.107412, 2.774369, 37.162062], [0.105707, 2.743592, 44.968658]]}}, "run_times": ["r²SCAN relaxation of a strained layer in the DFT code, 4 runs (20 atoms): 22 to 48 s each on 16 vCPUs (AMD EPYC).", "r²SCAN bands and permittivity of a strained layer in the DFT code, 2 runs (20 atoms): 50 to 53 s each on 16 vCPUs (AMD EPYC).", "r²SCAN, HSE06, dielectric-dependent hybrid and spin–orbit levels of a strained layer in the DFT code, 2 runs (20 atoms): 154 to 181 s each on 16 vCPUs (AMD EPYC, Intel Xeon).", "r²SCAN relaxation of the superlattice (120 atoms): 236 s on 16 vCPUs (AMD EPYC)."]}